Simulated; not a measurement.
{"formula": "LiTlMoCl6", "space_group": "C2", "property": "refractive index and optical absorption", "method": {"name": "r²SCAN+U+rVV10 by independent particles, moved to HSE06's gap, without excitons, local fields, phonons or spin–orbit coupling", "program": "dft", "known_error": "We have no test on magnets, and in our tests on 54 other crystals with direct gaps over 1.2 eV, it missed the refractive index measured below the gap by 3% on average."}, "notes": ["In a magnet one shift for all transitions is crude, and those within an ion's own shell, which colour many such crystals, are missing. With Tl, spin–orbit coupling could lower the edge by anything from almost nothing to about 1.2 eV, and no value from this spectrum is corrected for that. If p, d or f levels of Tl form a band edge, spin–orbit coupling mixes them, which can brighten a weak or forbidden transition, though not one that parity forbids, and can shrink the spread between polarisations.", "Spin–orbit coupling, which is left out, may change the gap and this spectrum.", "The onsets share the error of HSE06's gap. In our one test on a magnet of a 4d or 5d metal HSE06's gap was about 2 eV wider than the measured one, and in 44 magnetic insulators of 3d metals it missed by 0.7 eV on average.", "Coordinates of k are in the reciprocal axes of the conventional cell.", "The remaining notes are on the crystal's structure and ground state.", "r²SCAN+U+rVV10 can choose the wrong magnetic order, or give one to a crystal that really has none.", "With a U, an order of the d orbitals can distort a crystal far more than it really does."], "caution": "Some of these results are doubtful; see the notes after them.", "values": {"refractive_index_at_long_wavelengths": 2.08, "electronic_permittivity": 4.32, "refractive_index_at_589_nm": 1.96, "refractive_index_at_589_nm_by_polarisation": {"at 38° from a": 1.87, "at 36° from c": 1.98, "along b": 2.04}, "birefringence_at_long_wavelengths": 0.215, "birefringence_at_589_nm": 0.169, "abbe_number": null, "onset_of_direct_absorption_at_1_per_μm_eV": 1.32, "onset_above_band_gap_eV": 0.15, "onset_of_direct_absorption_at_10_per_μm_eV": 2.98, "direct_absorption_at_589_nm_per_μm": 3.8, "efficiency_of_an_ideal_solar_cell_0.5_μm_thick_by_direct_absorption_percent": 27.7}, "structure": {"cell": {"a": 6.485, "b": 11.06, "c": 6.738, "beta": 91.35}, "sites": [["Li", "2a", 0, 0, 0], ["Tl", "2b", 0, 0.324, 0.5], ["Mo", "2a", 0, 0.6593, 0], ["Cl", "4c", 0.1279, 0.8231, 0.2048], ["Cl", "4c", 0.179, 0.5218, 0.2102], ["Cl", "4c", 0.1986, 0.1472, 0.2072]], "relaxed_in": "r²SCAN+U+rVV10 (U = 2.7 eV on Mo)", "starting_structure": "a calculated one from the Alexandria database"}, "ground_state": {"method": "r²SCAN+U+rVV10", "program": "dft", "energy_above_hull_meV_per_atom": 65, "magnetic_order": "ferromagnetic", "kind_of_order_is_decided_in_this_method": false}, "notes_on_the_results": {"notes": ["Every transition is moved up by 0.36 eV, which makes the least direct gap 1.28 eV, as in HSE06. The band gap in HSE06 is 1.17 eV, and without phonons nothing is absorbed between the two.", "The transition across r²SCAN+U+rVV10's least direct gap, at the zone-boundary point k = (0, 1, 0.5), is weak: its Kane energy 2|p|²/m is 0.20 eV, as a mean over polarisations. No transition at that point up to 3.0 eV higher has a mean Kane energy of 1 eV.", "Some polarisation reaches 1 per μm at 1.29 eV, and at 1.37 eV all of them do, a spread of 0.08 eV. The first polarisation lies at 17° from c and the last along b, 90° apart.", "Up to 8 eV, the mean ε₂, smoothed by 0.1 eV, has peaks of 1.6 at 1.5 eV, 1.9 at 3.1 eV and 5.0 at 6.6 eV.", "Light of 589 nm lies above the direct gap, so the index there is the real part of a complex one, which we haven't tested and which can change fast with the wavelength. The mean index rises by 0.0779 from 656 to 486 nm, for an Abbe number of 12.4, which doesn't count, since the crystal absorbs at or near those wavelengths.", "Sunlight (AM1.5G) offers 41.3 mA/cm² above the band gap of 1.17 eV, of which a film 500 nm thick on a mirror, with no reflection at its front, absorbs 34.4 by direct transitions. With only the radiative loss of a perfect absorber with that gap, a film's efficiency would be 27.7%.", "The remaining notes are on the crystal's structure and ground state.", "The crystal's relaxation began in space group P312 with 9 atoms in the primitive cell, and didn't keep that symmetry.", "The magnetic order is undecided, since the lowest states are too close to rank with confidence.", "The gap depends on the order: in r²SCAN+U+rVV10 and on the same k-points, another state, with opposed spins and no net moment, has a gap that is 0.23 eV wider.", "The gap in r²SCAN+U+rVV10 may be too narrow, but a U on Mo or W can also open a gap in a crystal that is really a metal."]}, "run_times": {"this_property": ["HSE06 single point with band energies, 2 runs (9 atoms, 32 k-points, bands at 2 k-points, spin-polarised): 44 s each on 16 vCPUs (Intel Xeon).", "PBEsol+U single point, 2 runs (9 atoms, 12 k-points, spin-polarised): 5 to 6 s each on 4 vCPUs.", "PBEsol+U search for the lowest filling of the orbitals (9 atoms, 12 k-points, spin-polarised, light settings): 15 s on 4 vCPUs (AMD EPYC).", "r²SCAN+U+rVV10 single point with independent-particle optics (9 atoms, 192 k-points, 96-point k-mesh for the optics, 86 bands, k·p interpolation between the k-points, spin-polarised): 36 s on 16 vCPUs (AMD EPYC).", "r²SCAN+U+rVV10 single point with independent-particle optics (9 atoms, 192 k-points, 1 k-point for the optics, 20 empty bands, spin-polarised): 86 s on 16 vCPUs (Intel Xeon).", "Together these used 58 vCPU-minutes."]}}